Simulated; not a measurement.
{"formula": "CuWO4", "space_group": "P-1", "property": "vacancy", "of": {"defect": "Cu vacancy", "charge": 0}, "method": {"name": "r²SCAN supercell, relaxed in a fixed cell", "program": "dft", "known_error": "In 25 pure metals the vacancy's energy was 0.3 eV from the measured one on average and up to 1.1 eV off, and five vacancies other than O's in compounds with a gap were 0.2 to 1.1 eV too low; no alloy or metallic compound was checked, and of magnetic compounds only two oxides, whose O vacancies were 0.3 and 0.9 eV too high."}, "notes": ["It is in an antiferromagnetic supercell of 96 atoms that repeats every 10.9 Å.", "In the compound the chemical potential of Cu is at most its element's, and wherever it is lower, the vacancy costs less by as much.", "Only the neutral defect was calculated, though in a crystal with a gap a charged one may cost less.", "The values leave out spin–orbit coupling.", "The remaining notes are on the crystal's structure and ground state.", "r²SCAN can choose the wrong magnetic order, or give one to a crystal that really has none."], "caution": "Some of these results are doubtful; see the notes after them.", "structure": {"cell": {"a": 4.72, "b": 4.874, "c": 5.874, "alpha": 87.78, "beta": 82.03, "gamma": 86.96}, "sites": [["Cu", "2i", 0.0065, 0.2476, 0.3447], ["W", "2i", 0.4779, 0.2551, 0.8279], ["O", "2i", 0.2348, 0.9036, 0.3806], ["O", "2i", 0.2491, 0.4297, 0.649], ["O", "2i", 0.2832, 0.9485, 0.911], ["O", "2i", 0.2858, 0.4289, 0.1206]], "relaxed_in": "r²SCAN", "starting_structure": "a measured one from the Crystallography Open Database"}, "values": {"formation_energy_with_its_atom_put_in_its_element_eV": 3.54, "the_same_with_no_atom_moved_eV": 4.71, "element_as": "fcc Cu (space group Fm-3m)", "change_of_net_moment_muB": 2.9}, "ground_state": {"method": "r²SCAN", "program": "dft", "energy_above_hull_meV_per_atom": 4, "magnetic_order": "antiferromagnetic"}, "notes_on_the_results": {"notes": ["Relaxing moves the nearest atoms: 4 O by 0.14 Å outwards on average.", "The crystal's gap in r²SCAN is 1.28 eV, and the vacancy leaves 2.0 empty states in it, about 0.4 eV above the valence band, and 1.0 holes in the valence band or near it. Further empty levels lie down to about 0.1 eV under the conduction band. Electrons or holes crowd the band of so small a cell, and an estimate of that, 0.02 eV, has been taken off the energy.", "Many real oxides, nitrides and halides trap a hole on one or two anions beside a cation's vacancy, and a functional without exact exchange tends to spread it. So such a vacancy's empty levels may lie much deeper in the gap, and nothing here shows that it is a shallow acceptor.", "A learned potential (PET-OMat) gave DFT its first guess, and found no other low minimum by pushing the atoms around this vacancy. Four further starting structures for DFT had a new bond between two of the vacancy's anions. One of those gave the lowest form, though those anions moved apart again. Also relaxed: the same site from its first guess, 0.05 eV higher (its largest move is O's 0.24 Å); the same site from a starting structure with bonded anions, 1.28 eV higher (its largest move is O's 0.75 Å and its shortest new contact is O–O at 1.42 Å); the same site from a starting structure with bonded anions, 1.60 eV higher (its largest move is O's 0.76 Å and its shortest new contact is O–O at 1.45 Å).", "The remaining notes are on the crystal's structure and ground state.", "Without a U, the gap in r²SCAN of a compound with moments on an open d shell can be several times too narrow."]}, "run_times": {"this_property": ["The learned potential PET-OMat, relaxations of a supercell with a vacancy (95 atoms, 1 defect position): 1.8 min on 16 vCPUs (Intel Xeon).", "r²SCAN relaxation in a fixed cell, 6 runs (8 k-points, spin-polarised): from 85 s (96 atoms, 6 steps) to 3.7 min (95 atoms, 9 steps) on 16 vCPUs (AMD EPYC), summing to 16 min.", "r²SCAN single point, 8 runs (spin-polarised): from 6 s (24 atoms, 32 k-points) to 5.4 min (95 atoms, 3×3×3 k-mesh) on 16 vCPUs (AMD EPYC), summing to 16 min.", "Together these used 9.1 vCPU-hours.", "Its runs, timed or not, include those on the perfect crystal, but not any shared ones behind its element's energy."]}}